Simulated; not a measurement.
{"formula": "Cu2ZnGeS4", "space_group": "I-4", "property": "point defect", "of": {"defect": "F on S's site"}, "method": {"name": "HSE06 supercell at one k-point, with the atoms held where r²SCAN left them after a search in PBEsol, and corrected for its size", "program": "VASP 6.6.1, with our DFT code for the band gap and the permittivities, and pydefect 0.10.1 for the correction", "known_error": "Twenty donors' levels were 0.13 eV from measured ones on average, but the eight deeper than 0.1 eV were 0.3 off and the worst 1.2."}, "notes": ["Charges from +1 to −1 were calculated, in a supercell of 48 atoms whose images lie 9.9 Å apart. There, at one mean-value k-point, away from Γ, VASP relaxed nine defect structures with PBEsol, and then, with r²SCAN, the best at each charge that the defect held. A relaxation stops, often at its first step in the second functional, once it is predicted to gain under 4 meV more in the first or 8 meV in the second, and that gain is counted. One that runs out of steps may have up to 50 meV left. The size correction (after Kumagai and Oba) uses a static permittivity of 10.3 to 10.7 by axis.", "Only the nearest neighbours are listed, so longer bonds may be left out.", "The remaining notes are on the crystal's structure and ground state.", "r²SCAN puts Cu's and Ag's filled d levels too high, so such a compound's gap is typically 0.6 to 1.1 eV too narrow, and can close."], "structure": {"cell": {"a": 5.308, "c": 10.526}, "sites": [["Cu", "2a", 0, 0, 0], ["Cu", "2c", 0, 0.5, 0.25], ["Zn", "2b", 0, 0, 0.5], ["Ge", "2d", 0, 0.5, 0.75], ["S", "8g", 0.2423, 0.2501, 0.8729]], "relaxed_in": "r²SCAN", "starting_structure": "a calculated one from the Materials Cloud three-dimensional crystals database, as copied in the data set Massive Atomic Diversity"}, "values": {"host_band_gap_eV": 1.9, "stable_charges": [1, -1], "transition_levels": [{"charges": "+1/-1", "above_valence_band_eV": 1.04, "below_conduction_band_eV": 0.87}]}, "ground_state": {"method": "r²SCAN", "program": "our DFT code", "energy_above_hull_meV_per_atom": 0, "magnetic_order": "none"}, "notes_on_the_results": {"notes": ["VASP then ran HSE06 on three of the defect's structures and on the perfect cell, with the atoms held. Those are the states that were stable in r²SCAN or might become so, and the hybrid hasn't tested any other charge. The valence-band top is the perfect cell's highest level, moved by r²SCAN's step from its k-point to the true top, and the gap of 1.9 eV is HSE06's by our DFT code.", "As the Fermi level rises through the gap, the defect's charge goes from +1 to −1. (+1/−1) lies 1.04 eV above the valence-band top and 0.87 eV below the conduction-band bottom. It takes more than one electron at once (negative U), and there the charge 0 lies 0.30 eV higher.", "Counting from the valence-band top, the study from r²SCAN's energies, in the same gap, has (+1/−1) at 0.99 eV.", "At a charge of +1, it has 1 Ge at 1.86 Å and 1 Zn at 2.24 Å, where S had 1 Ge at 2.26 Å, 2 Cu at 2.29 Å and 1 Zn at 2.33 Å (of which 2 Cu are now 3.18 to 3.40 Å away), and lies 0.7 Å off the site. At a charge of −1, it has 1 Zn at 1.95 Å and 2 Cu at 2.27 to 2.37 Å, where S had 1 Ge at 2.26 Å, 2 Cu at 2.29 Å and 1 Zn at 2.33 Å (of which 1 Ge is now 2.81 Å away), and lies 0.9 Å off the site."]}, "run_times": {"this_property": ["Our DFT code, r²SCAN single point (8 atoms, 75 k-points): 6 s on 4 vCPUs (AMD EPYC).", "Our DFT code, HSE06 single point with band energies (8 atoms, 5×5×5 k-mesh, bands at 1 k-point): 59 s on 16 vCPUs (AMD EPYC).", "Our DFT code, r²SCAN single point with band energies (8 atoms, 128 k-points, bands at 4 k-points): 8 s on 4 vCPUs (AMD EPYC).", "Our DFT code, r²SCAN DFPT Γ-point phonons, permittivity and Born charges with their ground state (8 atoms, 144 k-points, 9×9×9 k-mesh for the density and further k-points of its own for the field's response): 57 s on 16 vCPUs (AMD EPYC).", "pydefect, finite-size charge corrections, 10 runs: 2 to 3 s each on 4 vCPUs, summing to 23 s.", "Its runs, timed or not, include those on the perfect crystal, and the semilocal search for the defect's structures."]}}